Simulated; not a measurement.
{"formula": "Zr2CoSi2", "space_group": "C2/m", "property": "orbital make-up of the electronic states", "method": {"name": "r²SCAN, with Löwdin's projections of the states", "program": "our DFT code", "known_error": "In our tests on 61 crystals, our DFT code and VASP agreed within 0.05 eV on a centre and 1 point on a share nine times in ten, but another choice of orbitals often changes a share by 10 to 60% of itself, and typically moves a centre by 0.1 eV, or by 0.3 for an early metal's d and 0.7 for a metal's p."}, "notes": ["Our DFT code projects the states on free atoms' orbitals, made orthogonal by Löwdin's method, and our own script averages over energy, so counts and shares are approximate.", "A shell's centre is the mean energy of the middle 80% of its filled states, over all its element's atoms, and its marks are the means around their 10% and 90% points. Its count includes its share of the bonds, so a formally empty shell has one too.", "Energies are from the Fermi level, and states are counted down to −12 eV, or −17 for Zr 4d and Si 3p. A shell may have gaps between its marks, so its centre is a mean and needn't be a level. Weight in a distant band can pull a mark far out, and the centre too.", "Densities of states are of both spins, and are converged to about 5%, except beside narrow peaks and in dips. Those at the Fermi level are averaged over about 0.1 eV, so beside a steep edge they take in its tail.", "The rest of the states lies in shells that aren't named, such as most elements' outer s, or in no orbital, as between the atoms. Most metals' empty p shells aren't projected on, so their neighbours' counts and shares take in part of that weight.", "The remaining notes are on the crystal's structure and ground state.", "r²SCAN can give a metal moments that are too large, or that the real one lacks, and can choose the wrong order."], "structure": {"cell": {"a": 9.845, "b": 3.911, "c": 9.452, "beta": 118.49}, "sites": [["Zr", "4i", 0.001, 0, 0.1744], ["Zr", "4i", 0.1869, 0, 0.6007], ["Co", "4i", 0.2754, 0, 0.1269], ["Si", "4i", 0.3549, 0, 0.9303], ["Si", "4i", 0.4876, 0, 0.6232]], "relaxed_in": "r²SCAN", "starting_structure": "a calculated one from the Materials Project"}, "values": {"filled_shells": {"Zr 4d": {"electrons_per_atom": 3.2, "centre_eV": -2.32, "lower_mark_eV": -6.4, "upper_mark_eV": -0.5}, "Co 3d": {"electrons_per_atom": 7.9, "centre_eV": -2.26, "lower_mark_eV": -4.0, "upper_mark_eV": -0.8}, "Si 3p": {"electrons_per_atom": 3.0, "centre_eV": -3.53, "lower_mark_eV": -6.3, "upper_mark_eV": -1.4}}, "states_at_the_fermi_level_per_eV_per_atom": 0.37, "mean_states_per_eV_per_atom_in_ranges_from_the_fermi_level": {"−1.5 to 0 eV": 0.69, "−0.3 to 0 eV": 0.34, "0 to 0.3 eV": 0.57, "0 to 1.5 eV": 0.5}, "shares_at_the_fermi_level_percent": {"Zr 4d": 56, "Co 3d": 27, "Si 3p": 11, "the rest": 6}, "states_at_the_fermi_level_per_eV_per_atom_of_its_element": {"Zr 4d": 0.52, "Co 3d": 0.51, "Si 3p": 0.1}}, "ground_state": {"method": "r²SCAN", "program": "our DFT code", "energy_above_hull_meV_per_atom": 0, "magnetic_order": "antiferromagnetic"}, "notes_on_the_results": {"notes": ["Within 1.5 eV of the Fermi level the density of states, per eV and atom and averaged over about 0.1 eV, is highest (1.07) at the lower end of that range. Within 1.5 eV of the Fermi level it is lowest (0.32) at −0.15 eV."]}, "run_times": {"this_property": ["Our DFT code, r²SCAN single point with density of states (20 atoms, 180 k-points, 1,088-point k-mesh for the density of states, spin-polarised): 2.4 min on 16 vCPUs (Intel Xeon)."]}}